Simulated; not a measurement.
{"reaction": "[Ca(H₂O)₈]²⁺ + C₂H₄NO₂⁻ ⇌ [Ca(C₂H₄NO₂)(H₂O)₅]⁺ + 3 H₂O", "what": "Binding of C₂H₄NO₂⁻, to give Ca(II) with 1 × glycinate, at a net charge of +1", "ligand": {"name": "glycinate", "as_a_neutral_molecule": "C₂H₅NO₂", "SMILES_without_its_movable_protons,_and_with_its_donors_numbered": "[NH2:1]CC([O-:2])=[O:3]"}, "about": "An equilibrium in water at 25 °C and infinite dilution, of the sort that decides what wet etches, cleans and polishes dissolve and keep in solution. A complex here has one central atom, and is given in its lowest form found, with whatever number of bound waters that has. Ions and ligands are crossed to fill series, so many of these species would really precipitate, polymerise or react further, or form too slowly to be seen, and none of that is considered.", "series": ["Binding of C₂H₄NO₂⁻, to give M(II) with 1 × glycinate, at a net charge of +1", "Binding of L, with a charge of −1, to give Ca(II) with 1 × L, at a net charge of +1", "Binding of C₂H₄NO₂⁻, to give Ca(II) with n × glycinate, at a net charge of +2 − n"], "method": {"solvent": "There are two models of the water, both inside a continuum. The fuller one gives each solute 12 explicit outer waters, beyond any that are bound to its centre. The other has no outer waters. The continuum has no hydrogen bonds, and hydrates small or highly charged ions too weakly, so without outer waters a reaction that neutralises charge is often too favourable by many powers of ten.", "structures": "The learned potential OrbMol-v2, with a cheap continuum and corrections from DFT, searched the number of bound waters, the donors, the protons' places, the shape and the conformation. The lowest forms were then relaxed in B3LYP-D4 by PySCF, in C-PCM water with SMD's radii, with def2-SVP on H to F, def2-TZVP on heavier atoms (less the main groups' f functions), and diffuse functions on N, chalcogens and halogens. They were ranked by their free energy in ωB97M-V, the main method, less 8 kJ/mol for each bound water, which is our estimate of its gain from outer waters. The lowest was given outer waters, as were any close second and any likely form with one or two more bound waters, which may last only among outer ones. The lowest of those was then taken, by that method and the potential's vibrations, or by DFT's own where those were in doubt. It's used in every method. The model with no outer waters uses the form from which that cluster was begun, which needn't be its own lowest. Except under its clusters, a species is described below as it is with no outer waters.", "outer_waters": "The learned potential searched about 250 arrangements of the outer waters on that form, and B3LYP-D4 relaxed the whole of the likeliest cluster in which the solute keeps its protons and ligands. Its vibrations are from one-sided differences of DFT's forces, less the potential's estimate of their anharmonic error. A solute X has the chemical potential of X(H₂O)₁₂, less that of (H₂O)₁₂ at a twelfth of the liquid's concentration. One minimum so stands for the liquid's many arrangements. Bound waters may come off as it relaxes, which leaves more than 12 outer ones, and those further ones are subtracted at water's own chemical potential. The solute's conformation isn't searched again among the waters, so it may keep an inner hydrogen bond that they would really open. A free ligand, or an ion with only water's ligands, usually has the mean of two or three independent searches. Any CCSD(T) value with outer waters is ωB97M-V's, plus what CCSD(T) changes in the reaction without them, in which each proton is for this counted as H₃O⁺ less H₂O. There is none if a species has another form among the waters.", "free_energies": "All methods share the terms for nuclear motion: a rigid rotor with B3LYP-D4's unscaled harmonic vibrations, from differences of its forces, with Grimme's free-rotor entropy for modes under about 100 cm⁻¹. Small imaginary wavenumbers, which waters' nearly free turns often give, count as real. The terms include the spin's multiplicity and the symmetry number, which for a complex and its clusters is that of its donors on the nearest ideal polyhedron, halved if it's chiral and its ligand isn't. A linear complex has the whole molecule's, if that is larger. Other forms, conformers and orbital degeneracy aren't counted. Solutes are at 1 mol/L, and water is the pure liquid.", "energies": "Final energies are single points by PySCF, in the def2-TZVPD basis with density fitting, in SMD's continuum of water at 25 °C, with SMD18's radii for Br and I and at least 2 Å for each metal. Elements past Kr have def2's scalar-relativistic core potentials, and there is no other relativity, no spin–orbit coupling and no counterpoise correction. The second continuum is C-PCM, with 1.2 times the van der Waals radii (1.32 Å for H, and at least 2.4 Å for metals) and no surface tensions. The values in a vacuum are on the same structures. There most ions with two or more negative charges don't bind their last electrons, which only the basis holds in.", "water": "With outer waters, a water molecule's chemical potential is the step from (H₂O)₁₂ to (H₂O)₁₃, by the means of about 16 searches of each. Without them, it's that of one molecule in the continuum, at 55.34 mol/L.", "properties": "Charges, spins and Wiberg's bond orders are of ωB97M-V's orbitals in SMD, in intrinsic atomic orbitals that are built on the free atoms' Hartree–Fock orbitals. The frontier levels are that calculation's too, where the lowest empty one is often a diffuse state, and the dipole is about the centre of mass.", "tests": "Of 464 species that were searched again with twice the starts, 13 came out over 14 kJ/mol lower with outer waters, which is 2.5 powers of ten in a constant, and 13 as much higher. The largest fall was 25 kJ/mol. Of 925 searches of outer waters on ions that had several, 1 ended over 25 kJ/mol above their middle one, or the lower of two. Such a stray is left out, but wouldn't be noticed in a complex with a ligand, which nearly always has only one. In 189 reactions with no outer waters, ωB97M-V/def2-QZVPPD was 2.9 kJ/mol from the main method on average (4.2% of their free energies' mean size). In 189 reactions with no outer waters, ωB97M-V by Psi4 was 0.9 kJ/mol from the main method on average (1.3% of their free energies' mean size).", "runs": "The runs below include those on rival forms, whose warnings needn't apply to the forms that are used."}, "results": [{"model": "with 12 outer waters", "equation": "[Ca(H₂O)₈]²⁺ + C₂H₄NO₂⁻ ⇌ [Ca(C₂H₄NO₂)(H₂O)₅]⁺ + 3 H₂O", "known_error": "Against 553 binding constants that were measured, or follow from measured constants, ωB97M-V's values with 12 outer waters were 2.5 powers of ten off on average (50% of their mean size), with a mean error of +1.8. The other methods' average misses were: PBE0-D3(BJ) 3.3, r²SCAN-D4 2.9, CCSD(T) 2.5 (on 131). Between like-charged cases that differ only in the ion or the ligand, the 2741 changes were off by 67% of their measured mean size, and 92% of the 1754 of a power of ten or more had the right sign. Within one oxidation state, the 2708 changes were off by 67% of their measured mean size, and 92% of the 1736 of a power of ten or more had the right sign. The check of ωB97M-V, whose marks were 2 powers of ten, 50% and 85%, was missed. For the 172 with a ligand that we class, like this one, as binding by two donors, the mean error was +2.3, with a standard deviation of 1.8. For the 137 with this case's charges, the mean error was +1.3, with a standard deviation of 2.0. For the 14 with this ion, the mean error was +2.7, with a standard deviation of 3.2. For the 20 with this ligand, the mean error was +0.5, with a standard deviation of 1.9.", "scatter": "Independent searches of one solute's outer waters scatter by about 6 kJ/mol, which here is a standard deviation of about 1.4 in the value.", "log₁₀ K of binding": {"ωB97M-V": 1.3, "PBE0-D3(BJ)": 3.6, "r²SCAN-D4": 1.2}, "agreement": "The 3 methods agree in sign, and span 2.4, or 185% of ωB97M-V's value. They share the structures and the model of the water, whose errors aren't in that spread."}, {"model": "with no outer waters", "equation": "[Ca(H₂O)₉]²⁺ + C₂H₄NO₂⁻ ⇌ [Ca(C₂H₄NO₂)(H₂O)₅]⁺ + 4 H₂O", "known_error": "Against 553 binding constants that were measured, or follow from measured constants, ωB97M-V's values with no outer waters were 9.3 powers of ten off on average (185% of their mean size), with a mean error of +9.3. The other methods' average misses were: PBE0-D3(BJ) 10.0, r²SCAN-D4 10.1, LC-ωPBE-D3(BJ) 10.4, CCSD(T) 9.1 (on 188). Between like-charged cases that differ only in the ion or the ligand, the 2741 changes were off by 121% of their measured mean size, and 93% of the 1754 of a power of ten or more had the right sign. Within one oxidation state, the 2708 changes were off by 120% of their measured mean size, and 93% of the 1736 of a power of ten or more had the right sign. The check of ωB97M-V, whose marks were 2 powers of ten, 50% and 85%, was missed. For the 172 with a ligand that we class, like this one, as binding by two donors, the mean error was +9.8, with a standard deviation of 4.6. For the 137 with this case's charges, the mean error was +7.7, with a standard deviation of 4.2. For the 14 with this ion, the mean error was +9.7, with a standard deviation of 5.2. For the 20 with this ligand, the mean error was +7.0, with a standard deviation of 3.0.", "log₁₀ K of binding": {"ωB97M-V": 9.7, "PBE0-D3(BJ)": 10.6, "r²SCAN-D4": 9.0, "LC-ωPBE-D3(BJ)": 11.8}, "agreement": "The 4 methods agree in sign, and span 2.8, or 29% of ωB97M-V's value. They share the structures and the model of the water, whose errors aren't in that spread.", "in_another_continuum": {"ωB97M-V in C-PCM": 10.6}}], "free_energy's_parts_kJ_per_mol": {"ωB97M-V energy in a vacuum": -661.0, "ωB97M-V SMD solvation": 675.5, "B3LYP-D4 nuclear motion, with spin and symmetry": -70.1, "total with no outer waters": -55.6, "ωB97M-V change to the model with outer waters": 48.1, "total with 12 outer waters": -7.5}, "species": [{"species": "[Ca(H₂O)₉]²⁺", "spin": "singlet", "coordination_number": 9, "shape": "tricapped trigonal prismatic", "bonds_to_the_centre": [{"donor": "H₂O", "B3LYP-D4_lengths_Å": [2.472, 2.479, 2.487, 2.487, 2.497, 2.512, 2.567, 2.656, 2.677], "ωB97M-V_bond_orders": [0.06, 0.06, 0.05, 0.06, 0.05, 0.05, 0.04, 0.04, 0.04]}], "ωB97M-V_charges_e": {"Ca": 1.75, "H₂O, on average": 0.03}, "most_positive_proton": {"on": "O", "ωB97M-V_charge_e": 0.421, "B3LYP-D4_bond_length_Å": 0.97}, "ωB97M-V_levels_eV": {"highest filled": -11.918, "lowest empty": 0.294}, "ωB97M-V_dipole_D": 3.21, "ωB97M-V_SMD_solvation_energy_kJ_per_mol": -825.2, "B3LYP-D4_zero_point_energy_kJ_per_mol": 558.8, "symmetry_number": 6, "searched": {"relaxations by the learned potential": 264, "constitutions ranked by DFT": 12, "forms that DFT began to relax": 6}, "other_forms": [{"form": "[Ca(H₂O)₈]²⁺", "spin": "singlet", "shape": "square antiprismatic", "donors": {"H₂O": 8}, "free_energy_above_it_with_no_outer_waters_kJ_per_mol": {"ωB97M-V": -18.5, "PBE0-D3(BJ)": -20.8, "r²SCAN-D4": -16.7, "LC-ωPBE-D3(BJ)": -23.5}}, {"form": "[Ca(H₂O)₇]²⁺", "spin": "singlet", "shape": "pentagonal bipyramidal", "donors": {"H₂O": 7}, "free_energy_above_it_with_no_outer_waters_kJ_per_mol": {"ωB97M-V": -15.8, "PBE0-D3(BJ)": -21.1, "r²SCAN-D4": -13.0, "LC-ωPBE-D3(BJ)": -25.9}}], "forms_compared_with_outer_waters": {"about": "Each is from its own search, and as DFT left it. Their free energies are by ωB97M-V and the learned potential's vibrations, and are unsure by about 10 kJ/mol. ", "forms": [{"form": "[Ca(H₂O)₈]²⁺", "spin": "singlet", "shape": "dodecahedral", "donors": {"H₂O": 8}, "free_energy_kJ_per_mol": 0}, {"form": "[Ca(H₂O)₈]²⁺", "spin": "singlet", "shape": "square antiprismatic", "donors": {"H₂O": 8}}]}, "its_clusters_with_outer_waters": [{"its_form_in_this_cluster": {"form": "[Ca(H₂O)₈]²⁺", "spin": "singlet", "shape": "dodecahedral", "donors": {"H₂O": 8}}, "hydrogen_bonds_given_to_the_outer_waters": 13, "hydrogen_bonds_taken_from_them": 6, "ωB97M-V_charge_on_them_e": 0.41, "B3LYP-D4_bonds_to_the_centre_Å": {"H₂O": [2.457, 2.47, 2.472, 2.488, 2.489, 2.501, 2.555, 2.726]}, "ωB97M-V_chemical_potential_less_that_with_no_outer_waters_kJ_per_mol": 3.6}, {"its_form_in_this_cluster": {"form": "[Ca(H₂O)₈]²⁺", "spin": "singlet", "shape": "square antiprismatic", "donors": {"H₂O": 8}}, "hydrogen_bonds_given_to_the_outer_waters": 13, "hydrogen_bonds_taken_from_them": 5, "ωB97M-V_charge_on_them_e": 0.48, "B3LYP-D4_bonds_to_the_centre_Å": {"H₂O": [2.448, 2.454, 2.456, 2.528, 2.542, 2.543, 2.567, 2.571]}, "ωB97M-V_chemical_potential_less_that_with_no_outer_waters_kJ_per_mol": 7.1}]}, {"species": "C₂H₄NO₂⁻", "spin": "singlet", "most_positive_proton": {"on": "N", "ωB97M-V_charge_e": 0.298, "B3LYP-D4_bond_length_Å": 1.021}, "ωB97M-V_most_negative_donor's_charge_e": -0.8, "ωB97M-V_levels_eV": {"highest filled": -9.152, "lowest empty": 1.204}, "ωB97M-V_dipole_D": 8.14, "ωB97M-V_SMD_solvation_energy_kJ_per_mol": -314.9, "B3LYP-D4_zero_point_energy_kJ_per_mol": 174.2, "symmetry_number": 1, "searched": {"relaxations by the learned potential": 132, "constitutions ranked by DFT": 1, "forms that DFT began to relax": 1}, "its_clusters_with_outer_waters": [{"hydrogen_bonds_given_to_the_outer_waters": 0, "hydrogen_bonds_taken_from_them": 6, "ωB97M-V_charge_on_them_e": -0.44, "ωB97M-V_chemical_potential_less_that_with_no_outer_waters_kJ_per_mol": -21.5}, {"hydrogen_bonds_given_to_the_outer_waters": 0, "hydrogen_bonds_taken_from_them": 6, "ωB97M-V_charge_on_them_e": -0.46, "ωB97M-V_chemical_potential_less_that_with_no_outer_waters_kJ_per_mol": -17.7}, {"hydrogen_bonds_given_to_the_outer_waters": 0, "hydrogen_bonds_taken_from_them": 5, "ωB97M-V_charge_on_them_e": -0.42, "ωB97M-V_chemical_potential_less_that_with_no_outer_waters_kJ_per_mol": -10.9}]}, {"species": "[Ca(C₂H₄NO₂)(H₂O)₅]⁺", "spin": "singlet", "coordination_number": 7, "shape": "pentagonal bipyramidal", "opposite_each_other": ["H₂O and H₂O", "H₂O and H₂O", "H₂O and carboxyl O of C₂H₄NO₂", "H₂O and carboxyl O of C₂H₄NO₂"], "bonds_to_the_centre": [{"donor": "carboxyl O of C₂H₄NO₂", "B3LYP-D4_lengths_Å": [2.445, 2.452], "ωB97M-V_bond_orders": [0.06, 0.06]}, {"donor": "H₂O", "B3LYP-D4_lengths_Å": [2.391, 2.392, 2.399, 2.402, 2.441], "ωB97M-V_bond_orders": [0.06, 0.06, 0.06, 0.06, 0.06]}], "ωB97M-V_charges_e": {"Ca": 1.76, "C₂H₄NO₂": -0.92, "H₂O, on average": 0.03}, "most_positive_proton": {"on": "O", "ωB97M-V_charge_e": 0.431, "B3LYP-D4_bond_length_Å": 0.97}, "ωB97M-V_levels_eV": {"highest filled": -9.308, "lowest empty": 0.39}, "ωB97M-V_dipole_D": 15.1, "ωB97M-V_SMD_solvation_energy_kJ_per_mol": -341.4, "B3LYP-D4_zero_point_energy_kJ_per_mol": 484.6, "symmetry_number": 2, "searched": {"relaxations by the learned potential": 528, "constitutions ranked by DFT": 91, "forms that DFT began to relax": 12}, "other_forms": [{"form": "[Ca(C₂H₄NO₂)(H₂O)₆]⁺", "spin": "singlet", "shape": "capped trigonal prismatic", "donors": {"carboxyl O of C₂H₄NO₂": 1, "H₂O": 6}, "free_energy_above_it_with_no_outer_waters_kJ_per_mol": {"ωB97M-V": 5.7, "PBE0-D3(BJ)": 0.4, "r²SCAN-D4": -3.1, "LC-ωPBE-D3(BJ)": 7.4}}, {"form": "[Ca(C₂H₄NO₂)(H₂O)₅]⁺", "spin": "singlet", "shape": "pentagonal bipyramidal", "donors": {"amine N of C₂H₄NO₂": 1, "carboxyl O of C₂H₄NO₂": 1, "H₂O": 5}, "free_energy_above_it_with_no_outer_waters_kJ_per_mol": {"ωB97M-V": 0.1, "PBE0-D3(BJ)": -3.4, "r²SCAN-D4": -0.2, "LC-ωPBE-D3(BJ)": -3.7}}], "B3LYP-D4_harmonic_wavenumbers_cm⁻¹": "54i 4i 21 35 46 56 59 75 79 82 85 91 97 98 117 132 139 145 151 182 187 198 206 208 230 253 256 283 291 312 314 344 355 368 375 380 521 575 687 869 919 945 1133 1168 1329 1363 1394 1472 1548 1569 1572 1577 1579 1584 1608 3043 3091 3496 3572 3766 3766 3768 3773 3773 3842 3843 3844 3857 3857", "B3LYP-D4_atoms_Å": "Ca 0.000 0.000 0.000; N -2.994 3.010 2.978; C -3.056 2.637 1.576; C -1.972 1.699 1.046; O -2.014 1.373 -0.181; O -1.062 1.266 1.811; H -3.032 2.179 3.570; H -2.106 3.468 3.186; H -3.027 3.542 0.945; H -4.024 2.154 1.358; O 1.500 1.808 -0.452; O -0.533 -0.091 -2.338; O 1.754 -1.412 -0.943; O 1.267 -0.607 1.949; O -1.264 -2.003 0.331; H 1.818 2.424 0.226; H 1.478 2.321 -1.275; H -0.049 -0.549 -3.042; H -1.284 0.344 -2.769; H 1.722 -2.379 -0.873; H 2.693 -1.184 -0.856; H 2.027 -1.205 2.006; H 1.089 -0.314 2.855; H -2.097 -2.210 -0.122; H -1.310 -2.467 1.181", "forms_compared_with_outer_waters": {"about": "Each is from its own search, and as DFT left it. Their free energies are by ωB97M-V and the learned potential's vibrations, and are unsure by about 10 kJ/mol. ", "forms": [{"form": "[Ca(C₂H₄NO₂)(H₂O)₅]⁺", "spin": "singlet", "shape": "pentagonal bipyramidal", "donors": {"carboxyl O of C₂H₄NO₂": 2, "H₂O": 5}, "free_energy_kJ_per_mol": 0}, {"form": "[Ca(C₂H₄NO₂)(H₂O)₆]⁺", "spin": "singlet", "shape": "capped trigonal prismatic", "donors": {"carboxyl O of C₂H₄NO₂": 1, "H₂O": 6}, "free_energy_kJ_per_mol": 7}, {"form": "[Ca(C₂H₄NO₂)(H₂O)₇]⁺", "spin": "singlet", "shape": "square antiprismatic", "donors": {"carboxyl O of C₂H₄NO₂": 1, "H₂O": 7}, "free_energy_kJ_per_mol": 7}]}, "its_clusters_with_outer_waters": [{"hydrogen_bonds_given_to_the_outer_waters": 10, "hydrogen_bonds_taken_from_them": 7, "ωB97M-V_charge_on_them_e": 0.16, "B3LYP-D4_bonds_to_the_centre_Å": {"carboxyl O of C₂H₄NO₂": [2.475, 2.522], "H₂O": [2.386, 2.411, 2.414, 2.43, 2.478]}, "ωB97M-V_chemical_potential_less_that_with_no_outer_waters_kJ_per_mol": 0.6}], "the_first_cluster's_B3LYP-D4_atoms_Å": "Ca 0.000 0.000 0.000; N -3.738 2.379 2.791; C -3.675 1.947 1.403; C -2.368 1.318 0.941; O -2.244 1.006 -0.279; O -1.423 1.114 1.760; H -3.572 1.592 3.420; H -3.004 3.062 2.987; H -3.877 2.800 0.735; H -4.471 1.210 1.204; O 0.922 2.193 -0.186; O -0.569 -0.573 -2.271; O 2.141 -0.748 -0.998; O 1.319 -0.559 1.963; O -0.985 -2.134 0.549; H 0.905 2.668 0.678; H 1.849 2.211 -0.516; H -0.124 -1.376 -2.618; H -1.526 -0.667 -2.455; H 1.985 -1.342 -1.765; H 2.637 -1.309 -0.357; H 2.083 -1.157 1.822; H 1.544 0.068 2.691; H -1.863 -2.396 0.162; H -1.041 -2.277 1.523; O -3.363 -2.765 -0.569; H -3.314 -3.565 -1.115; H -3.473 -2.021 -1.209; O 1.441 1.209 4.039; H 0.544 0.912 4.342; H 2.023 1.160 4.811; O -1.134 0.362 4.399; H -1.376 0.724 3.517; H -1.027 -0.596 4.215; O 0.317 -4.561 4.299; H 0.631 -5.146 3.590; H 1.076 -4.481 4.898; O 0.399 3.187 2.344; H -0.392 2.621 2.231; H 0.934 2.669 2.982; O -3.374 -0.532 -2.145; H -3.178 0.156 -1.463; H -4.083 -0.179 -2.702; O -6.234 3.483 3.247; H -6.272 3.732 4.182; H -5.318 3.090 3.124; O -0.575 -2.152 3.257; H 0.208 -1.669 2.908; H -0.228 -2.990 3.642; O 2.997 -2.494 0.945; H 2.367 -3.169 0.595; H 3.849 -2.938 1.063; O 0.953 -3.891 -0.254; H 0.690 -4.809 -0.092; H 0.198 -3.330 0.059; O 3.369 1.701 -1.361; H 3.066 0.765 -1.290; H 4.166 1.751 -0.812; O 1.157 -2.686 -2.722; H 1.094 -3.297 -1.949; H 1.487 -3.210 -3.467"}], "run_times": ["a search by a learned potential (OrbMol-v2, with a cheap continuum), with single points by B3LYP-D4 in C-PCM water in PySCF, 4 runs (3 to 31 atoms): 18 to 959 s each on 8 vCPUs (AMD EPYC).", "relaxation of the likeliest forms by B3LYP-D4 in C-PCM water, in PySCF, 4 runs (22 to 28 atoms): 152 to 1,302 s each on 8 vCPUs (AMD EPYC, Intel Xeon).", "a search by a learned potential (OrbMol-v2, with a cheap continuum), with single points and forces by B3LYP-D4 in C-PCM water in PySCF, 3 runs (28 to 34 atoms): 265 to 1,455 s each on 8 vCPUs (AMD EPYC, Intel Xeon).", "relaxation of the likeliest forms by B3LYP-D4 in C-PCM water, in PySCF, 2 runs (3 to 9 atoms): 17 to 30 s each on 4 vCPUs (AMD EPYC).", "vibrations by B3LYP-D4 in C-PCM water, in PySCF, 2 runs (3 to 9 atoms): 5 to 64 s each on 4 vCPUs (AMD EPYC, Intel Xeon).", "def2-TZVPD single points in PySCF, in four functionals in SMD water, and in ωB97M-V also in C-PCM and a vacuum, 13 runs (3 to 28 atoms): 11 to 1,006 s each on 4 vCPUs (AMD EPYC, Intel Xeon).", "vibrations by B3LYP-D4 in C-PCM water, in PySCF, 8 runs (22 to 28 atoms): 368 to 1,101 s each on 16 vCPUs (AMD EPYC, Intel Xeon).", "a search of outer waters by a learned potential (OrbMol-v2, with a cheap continuum), 10 runs (45 to 67 atoms): 724 to 1,855 s each on 32 vCPUs (AMD EPYC, Intel Xeon).", "relaxation with outer waters by B3LYP-D4 in C-PCM water, in PySCF, 8 runs (45 to 64 atoms): 525 to 1,506 s each on 16 vCPUs (AMD EPYC, Intel Xeon).", "def2-TZVPD single points in PySCF, in three functionals in SMD water, 7 runs (61 to 67 atoms): 722 to 1,381 s each on 32 vCPUs (AMD EPYC, Intel Xeon).", "vibrations with outer waters by B3LYP-D4 in C-PCM water, in PySCF, 12 runs (45 to 64 atoms): 1,414 to 3,327 s each on 32 vCPUs (AMD EPYC, Intel Xeon).", "def2-TZVPD single points in PySCF, in three functionals in SMD water, 3 runs (45 atoms): 602 to 894 s each on 16 vCPUs (AMD EPYC).", "relaxation of the likeliest forms by B3LYP-D4 in C-PCM water, in PySCF, 2 runs (31 atoms): 680 to 1,409 s each on 16 vCPUs (AMD EPYC).", "def2-TZVPD single points in PySCF, in four functionals in SMD water, and in ωB97M-V also in C-PCM and a vacuum (31 atoms): 795 s on 8 vCPUs (Intel Xeon).", "a search for forms with more bound waters by a learned potential (OrbMol-v2, with a cheap continuum), with single points by B3LYP-D4 in C-PCM water in PySCF (31 atoms): 110 s on 8 vCPUs (Intel Xeon).", "relaxation with outer waters by B3LYP-D4 in C-PCM water, in PySCF, 2 runs (64 to 67 atoms): 1,019 to 1,091 s each on 32 vCPUs (AMD EPYC, Intel Xeon)."]}